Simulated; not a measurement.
{"formula": "La2MgPd3Zn4", "space_group": "P-4m2", "property": "optical response and colour of a metal", "method": {"name": "r²SCAN", "program": "dft", "known_error": "In our tests on 21 metals, its reflectance near 633 nm missed the measured one by 4 percentage points in the median, but by 19 to 28 in copper, TiN and AuAl₂, and in an earlier test by 38 in VN."}, "notes": ["The spectrum is that of independent particles, without local fields or spin–orbit coupling. The free electrons' damping isn't calculated, but taken as 0.1 eV. The transitions between bands are smeared by 0.1 eV, and their lifetimes, which would smooth peaks and dips, are left out.", "A reflectance is a flat surface's at normal incidence, and the colour is that of its mirror reflection in daylight. They and ε are means over polarisations. The film is free-standing and has that mean ε, and the sunlight is AM1.5G. The sphere is far smaller than the wavelength, and a value for a range is a mean over photon energy. The dip is the lowest clear local minimum from 390 to 750 nm, and its place is only rough.", "r²SCAN misplaces the f levels of La, so the transitions from or to them are unreliable.", "The lowest plasmon is taken as the first energy at which ε₁ rises through zero with an ε₂ under 2, or under 5 if that zero is sharp. The strongest peak of energy loss can lie far higher. Over 8 eV ε₁ often grazes zero, so the plasmon can be many eV wide, and another zero could have counted. Its energy hasn't been tested against measurement."], "values": {"unscreened_plasma_energy_of_free_electrons_eV": 4.29, "least_unscreened_plasma_energy_over_polarisations_eV": 3.01, "polarisation_of_plasmon_and_onset": "across c", "lowest_plasmon_eV": 11.98, "interband_onset_eV": null, "reflectance_percent": {"450 nm": 49, "550 nm": 59, "633 nm": 64, "650 nm": 66}, "permittivity_at_633_nm": {"ε1": -8.3, "ε2": 12}, "dip_in_reflectance": {"wavelength_nm": 400, "reflectance_percent": 44}, "interband_ε2": {"0.5 eV": 93, "0.75 eV": 65, "1 eV": 46, "1.25 eV": 28, "1.5 eV": 18, "2 eV": 12, "3 eV": 8.3, "5 eV": 4.7}, "plasmonic_quality_−ε1/ε2_at_633_nm": 0.71, "colour_CIELAB": {"L*": 81, "a*": 2, "b*": 9, "C*": 10}, "sunlight_absorbed_by_an_opaque_piece_percent": 32, "daylight_through_a_10_nm_film_percent": 37, "width_of_hyperbolic_range_eV": 0.0, "absorption_of_a_small_sphere_in_water_um2_per_um3": {"400 to 700 nm": 25, "700 to 1350 nm": 4.0}, "mean_interband_ε2_from_800_to_2500_nm": 47}, "structure": {"cell": {"a": 4.115, "c": 11.742}, "sites": [["La", "2g", 0, 0.5, 0.265], ["Mg", "1a", 0, 0, 0], ["Pd", "1b", 0.5, 0.5, 0], ["Pd", "2g", 0, 0.5, 0.6342], ["Zn", "1c", 0.5, 0.5, 0.5], ["Zn", "1d", 0, 0, 0.5], ["Zn", "2g", 0, 0.5, 0.8565]], "relaxed_in": "r²SCAN", "starting_structure": "a calculated one from the Alexandria database"}, "ground_state": {"method": "r²SCAN", "program": "dft", "energy_above_hull_meV_per_atom": 54, "magnetic_order": "none"}, "notes_on_the_results": {"notes": ["The free electrons' plasma energy is 4.29 eV (4.8 across c and 3.0 along c). The plasmon is given for light polarised across c, where the crystal conducts best. With the transitions between bands, the lowest plasmon lies at 11.98 eV, where that polarisation's ε₁ rises through zero and ε₂, with the free electrons' part, is 1.0.", "For light polarised across c, the ε₂ of the transitions between bands is already over 1 at 0.3 eV, the lowest energy that is looked at, so no onset is given. A clear window, in which it stays under 1 just above the plasmon, is looked for only where the plasmon lies under 5 eV.", "At 633 nm, depending on the polarisation, it reflects 62% across c and 68% along c, a contrast of 6 points.", "The absorption of a small sphere of it in water has no strong, clear peak between 0.5 and 5 eV, but rises to 100 μm² per μm³ by 5 eV. The sphere's plasmon needs ε₁ near −3.5 and a small ε₂.", "From 2.93 eV to 3.51 eV, ε₁ is negative for one polarisation and positive for another. But to count as hyperbolic it has to be larger in size than ε₂ in both, and no such range is 0.05 eV wide. Within that stretch it comes nearest at 3.16 eV, where ε is −2.7 + 9.7i across c and 1.4 + 8.1i along c."]}, "run_times": {"this_property": ["r²SCAN single point with independent-particle optics (10 atoms, 288 k-points, 169 bands, k·p interpolation between the k-points): 1.8 min on 4 vCPUs (AMD EPYC)."]}}